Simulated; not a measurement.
{"formula": "VSe2", "space_group": "P-3m1", "property": "relaxed structure and ground state", "method": {"name": "HSEsol", "program": "dft", "in_general": "The crystal is relaxed with density functional theory in a plane-wave PAW code, using HSEsol, a hybrid of PBEsol with a quarter of exact exchange at short range, with spin. DFT starts from a learned potential's guess (PET-MAD or PET-OMat) where that lies near the starting structure, and from the starting structure too where the guess goes far. A few collinear magnetic orders are tried wherever a moment survives, and the relaxation keeps the starting symmetry unless such an order lowers it. All this is at 0 K, for perfectly ordered crystals, without zero-point energy, spin–orbit coupling, a Hubbard U or long-range dispersion forces. Here r²SCAN relaxes each crystal first and searches its magnetic orders. HSEsol then relaxes it again on a coarser k-mesh, and its energy is corrected to the usual mesh by the change that r²SCAN shows between the two. In HSE06, where we tested it, that leaves an error of about 2 meV per atom in an insulator, and up to 20 in a metal. Where both functionals give a crystal no moments and a gap of over 0.15 eV, and r²SCAN shows that the coarser mesh displaces its structure, that is corrected in the same way.", "caveats": ["HSEsol keeps HSE06's screening length, which HSE06's authors chose partly by its agreement with 13 solids' measured band gaps."]}, "notes": ["HSEsol began from r²SCAN's result, and ran on a coarser k-mesh. Its energy is corrected to the usual mesh by the change that r²SCAN shows between the two, which in a metal leaves it uncertain by 5 to 20 meV per atom."], "values": {"volume_Å3_per_atom": 20.63, "density_g_per_cm3": 5.6, "formation_energy_eV_per_atom": -0.892, "band_gap_eV": 0.0, "magnetic_order": "antiferromagnetic", "net_spin_moment_μB_per_formula_unit": 0.0, "largest_atomic_spin_moment_μB": 1.27}, "structure": {"cell": {"a": 3.385, "c": 6.239}, "sites": [["V", "1a", 0, 0, 0], ["Se", "2d", "1/3", "2/3", 0.2446]], "relaxed_in": "HSEsol", "starting_structure": "a calculated one from the Materials Project", "before_relaxation": {"space_group": "P-3m1", "cell": {"a": 3.426, "c": 6.35}, "sites": [["V", "1a", 0, 0, 0], ["Se", "2d", "1/3", "2/3", 0.2413]]}}, "notes_on_the_results": {"notes": ["Relaxed VSe₂: space group P-3m1, 3 atoms in the primitive cell, 20.63 Å³ per atom, 5.60 g/cm³", "Neighbours: V has 6 Se at 2.48 Å [VSe₆ octahedron, angles 86 to 94°]. Se has 3 V at 2.48 Å. The shortest V–V distance is 3.38 Å.", "The strongest bonds, judged by their lengths, form layers, and the shortest contact between those is Se–Se at 3.74 Å.", "DFT ends in this structure both from the starting structure and from a learned potential's guess. Those two relaxations were in r²SCAN, from whose result HSEsol went on.", "Formation energy: −0.892 eV per atom, from bcc V (space group Im-3m, ferromagnetic in the lowest state that our search found in HSEsol, unlike the real metal) and trigonal Se (space group P3_121).", "Magnetism: undecided, since HSEsol can't rank its best parallel and opposed orders. The results here are for the one that is antiferromagnetic, with no net moment. Spins are parallel out to 5.86 Å, and opposed in all of the V–V pairs at 6.24 Å and in none at 6.77 Å. The spins form alternating (001) layers, 6.2 Å apart. The moments within atomic spheres, whose radii are about 0.4 of each atom's shortest bond and so grow with it, are V ±1.27, Se ±0.13 μB. r²SCAN searched the magnetic orders from nine collinear starts, and its best with opposed spins was then relaxed in HSEsol, as were parallel spins. In HSEsol it lies 60 meV per V below them, give or take 60 on these k-meshes, which is too little to rank them. The order that can't be ranked against this one has a net moment. In r²SCAN itself, the best order with opposed spins lies 2.0 meV per V above parallel spins.", "The d or f electrons can settle in several states. Started from orbitals that a U had ordered, they end 18 meV per atom lower than from the usual start, before HSEsol moves any atom, and that state is given. The U itself isn't in the result. In a metal so small a difference may come from the coarse k-mesh, so the other state may be the lower.", "This state strains the crystal by up to 2.5% and shifts atoms by up to 0.01 Å, which is averaged out in the structure above. Before that averaging, V has 6 Se (4 at 2.47 and 2 at 2.50 Å).", "r²SCAN had relaxed the crystal to 21.59 Å³ per atom.", "Band gap (HSEsol): none, so it is a metal."]}, "run_times": {"this_calculation": ["r²SCAN single point, 10 runs: from 3 s (3 atoms, 196 k-points, spin-polarised) to 24 s (3 atoms, 4,400 k-points, spin-polarised) on 4 vCPUs, summing to 89 s.", "r²SCAN single point, 5 runs (spin-polarised): from 5 s (12 atoms, 144 k-points, light settings) to 16 s (6 atoms, 720 k-points) on 16 vCPUs, summing to 41 s.", "r²SCAN relaxation, 3 runs (3 atoms, spin-polarised): from 5 s (243 k-points, 3 steps) to 14 s (576 k-points, 9 steps) on 4 vCPUs (AMD EPYC), summing to 29 s.", "r²SCAN relaxation, 7 runs (spin-polarised): from 15 s (3 atoms, 3,993 k-points, 6 steps) to 1.7 min (12 atoms, 192 k-points, 7 steps) on 16 vCPUs, summing to 5.3 min.", "r²SCAN+U single point, 18 runs (spin-polarised): from 4 s (3 atoms, 196 k-points) to 18 s (3 atoms, 4,400 k-points) on 4 vCPUs (AMD EPYC), summing to 2.2 min.", "r²SCAN+U single point, 4 runs (spin-polarised): from 13 s (12 atoms, 144 k-points, light settings) to 96 s (6 atoms, 2,200 k-points) on 16 vCPUs, summing to 2.6 min.", "r²SCAN+U search for the lowest filling of the orbitals, 2 runs (spin-polarised, light settings): 5 s (6 atoms, 30 k-points) and 8 s (3 atoms, 75 k-points) on 4 vCPUs (AMD EPYC).", "r²SCAN+U single point (3 atoms, 576 k-points, light settings): 3 s on 4 vCPUs (AMD EPYC).", "HSEsol single point, 4 runs (spin-polarised): from 53 s (3 atoms, 450 k-points) to 21 min (6 atoms, 225 k-points) on 16 vCPUs, summing to 29 min.", "PBEsol+U single point, 6 runs (spin-polarised): from 2 s (3 atoms, 75 k-points) to 7 s (6 atoms, 36 k-points) on 4 vCPUs (AMD EPYC), summing to 28 s.", "PBEsol+U search for the lowest filling of the orbitals, 2 runs (spin-polarised, light settings): 9 s (3 atoms, 75 k-points) and 43 s (6 atoms, 36 k-points) on 4 vCPUs (AMD EPYC).", "PBEsol+U single point, 6 runs (spin-polarised): from 5 s (3 atoms, 75 k-points) to 8 s (6 atoms, 36 k-points) on 4 vCPUs (AMD EPYC), summing to 37 s.", "HSEsol relaxation, 2 runs (spin-polarised, 7 steps): 6.1 min (3 atoms, 450 k-points) and 34 min (6 atoms, 225 k-points) on 16 vCPUs (AMD EPYC).", "Together these used 21 vCPU-hours."]}}